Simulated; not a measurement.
{"formula": "Ca6InGa", "space_group": "I4/mmm", "property": "orbital make-up of the electronic states", "method": {"name": "r²SCAN, with Löwdin's projections of the states", "program": "our DFT code", "known_error": "In our tests on 61 crystals, our DFT code and VASP agreed within 0.05 eV on a centre and 1 point on a share nine times in ten, but another choice of orbitals often changes a share by 10 to 60% of itself, and typically moves a centre by 0.1 eV, or by 0.3 for an early metal's d and 0.7 for a metal's p."}, "notes": ["Our DFT code projects the states on free atoms' orbitals, made orthogonal by Löwdin's method, and our own script averages over energy, so counts and shares are approximate.", "A shell's centre is the mean energy of the middle 80% of its filled states, over all its element's atoms, and its marks are the means around their 10% and 90% points. Its count includes its share of the bonds, so a formally empty shell has one too.", "Energies are from the Fermi level, and states are counted down to −17 eV. A shell may have gaps between its marks, so its centre is a mean and needn't be a level. Weight in a distant band can pull a mark far out, and the centre too.", "Densities of states are of both spins, and are converged to about 5%, except beside narrow peaks and in dips. Those at the Fermi level are averaged over about 0.1 eV, so beside a steep edge they take in its tail.", "The rest of the states lies in shells that aren't named, such as most elements' outer s, or in no orbital, as between the atoms. Most metals' empty p shells aren't projected on, so their neighbours' counts and shares take in part of that weight.", "The empty d shell of Ca is projected on for the shares, and not for the counts.", "The d shell of Ca is wide enough to take in part of the neighbours' states, so its weight at the Fermi level can be too high.", "These states are calculated without spin–orbit coupling, which would split In 5p."], "structure": {"cell": {"a": 5.381, "c": 19.118}, "sites": [["Ca", "4e", 0, 0, 0.2495], ["Ca", "8g", 0, 0.5, 0.0947], ["In", "2a", 0, 0, 0], ["Ga", "2b", 0, 0, 0.5]], "relaxed_in": "r²SCAN", "starting_structure": "a calculated one from the Alexandria database"}, "values": {"filled_shells": {"In 5s": {"electrons_per_atom": 1.7, "centre_eV": -5.24, "lower_mark_eV": -6.7, "upper_mark_eV": -2.0}, "In 5p": {"electrons_per_atom": 3.1, "centre_eV": -1.41, "lower_mark_eV": -3.4, "upper_mark_eV": -0.4}, "Ga 4s": {"electrons_per_atom": 1.7, "centre_eV": -5.67, "lower_mark_eV": -6.8, "upper_mark_eV": -2.3}, "Ga 4p": {"electrons_per_atom": 3.0, "centre_eV": -1.36, "lower_mark_eV": -3.3, "upper_mark_eV": -0.3}}, "states_at_the_fermi_level_per_eV_per_atom": 0.8, "mean_states_per_eV_per_atom_in_ranges_from_the_fermi_level": {"−1.5 to 0 eV": 0.68, "−0.3 to 0 eV": 0.75, "0 to 0.3 eV": 0.65, "0 to 1.5 eV": 1.01}, "shares_at_the_fermi_level_percent": {"Ca 3d": 57, "Ga 4p": 11, "In 5p": 9, "In 5s": 1, "Ga 4s": 1, "the rest": 22}, "states_at_the_fermi_level_per_eV_per_atom_of_its_element": {"Ca 3d": 0.61, "In 5s": 0.05, "In 5p": 0.58, "Ga 4s": 0.044, "Ga 4p": 0.68}}, "ground_state": {"method": "r²SCAN", "program": "our DFT code", "energy_above_hull_meV_per_atom": 84, "magnetic_order": "none"}, "notes_on_the_results": {"notes": ["Within 1.5 eV of the Fermi level the density of states, per eV and atom and averaged over about 0.1 eV, is highest (1.57) at +1.20 eV. Within 1.5 eV of the Fermi level it is lowest (0.57) at −1.30 eV."]}, "run_times": {"this_property": ["Our DFT code, r²SCAN single point with density of states, 2 runs (8 atoms, 7×7×7 k-mesh, 13×13×13 k-mesh for the density of states): 17 to 21 s each on 16 vCPUs (AMD EPYC).", "Of these, the runs added for the analysis of the shells (methods run: r²SCAN) used 4.5 vCPU-minutes.", "Of these, the runs added for the analysis of the Fermi level (methods run: r²SCAN) used 5.6 vCPU-minutes.", "A calculation may also rest on runs that weren't added for it."]}}